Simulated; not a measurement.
{"film": "amorphous Zr₂Al₂O₇", "guest": "Ag", "charge": "+1", "method": "Plane-wave PAW DFT in our DFT code, at Γ, in fixed periodic cells with one added atom of the guest. Many starts were proposed by a learned potential, and r²SCAN found every structure here, with a cutoff of 330 eV, coarse grids and a held total spin. Energies are single points at those structures, with a free spin and the program's search for lower electronic states, in r²SCAN, r²SCAN+rVV10 and PBEsol at 570 eV, and in HSE06 and DD-PBE0 at 510 eV. (The cutoffs are smooth, and the program's warnings quote their upper ends, 10% higher.) Another method may prefer another site, spin or path than r²SCAN's. DD-PBE0 is PBE0 with 1/ε∞ of exact exchange, here 0.26. A full shell with a wide gap was tested for a magnetic state only in r²SCAN. There is no spin–orbit coupling, and no thermal or zero-point term. A cell's highest filled and lowest empty Kohn–Sham levels are given where they lie at the guest, shifted for its images, which can put them outside the gap.", "cells": "The film is modelled by 6 periodic cells, with no surface, which were chosen from 8 for a low energy and a wide gap. First the learned potential PET-MAD-S 1.6 quenched them from the melt at a median rate of about 60 K/ps, with springs to keep hot anions from pairing. r²SCAN, in an earlier build of our DFT code, then aged each by keeping whichever of over 100 local disturbances lowered it, and r²SCAN+rVV10 relaxed it to zero stress. This record uses 2 of them.", "check_against_measurements": "This film and charge haven't been checked. In the method's main check, which it missed, singly charged ions' barriers in SiO₂ and As₂Se₃ were about a quarter too low. Six looser comparisons were from 56% too low to 31% too high, and four disputed or doubtful measurements were missed by factors of 2 to 9.", "known_errors": "Cells' barriers scatter by a median 21% of their mean. A missed chain leaves a barrier too high, and a missed site too low. Searched twice as hard from another seed, 11 barriers under 2.8 eV moved by a mean of 7% (37% at worst). Higher ones are usually too high: 11 moved by a mean of 12% (39% at worst), mostly downwards. The RPA, at r²SCAN's structures, differed from 113 full shells' barriers by a mean of 4%, and VASP's r²SCAN from 14 barriers by 1%. In cells four times as large, 9 barriers at charge +1 moved by a mean of 1.4%, and 3 other saddles weren't found again. Real films have rarer and deeper traps, and other defects, than a few small cells do.", "film_alone": {"atoms_in_a_cell": {"Al": 20, "O": 70, "Zr": 20}, "density_g_per_cm3": 4.74, "r²SCAN_permittivity_at_Γ_as_a_median_of_three_cells": {"static": 15.85, "optical": 3.91}, "gap_at_Γ_eV": {"r²SCAN": 4.27, "r²SCAN+rVV10": 4.26, "PBEsol": 3.74, "HSE06": 5.4, "DD-PBE0": 6.26}}, "definitions": "A cell's barrier is the highest top on the lowest chain of hops found that takes the guest from its lowest site to a site at least 10 Å away, and counts from the lowest site. The search, in r²SCAN, pulled the guest from the low sites in many directions, ran elastic bands between some of them, converged the saddles that mattered, and relaxed to both sides of each. The other methods were run only at the first site and r²SCAN's one or two highest tops, so they can miss their own highest. It's that atom's own barrier, with no field and no other defect. The charge is the whole cell's, and the barrier has no correction for its images. The film's strain energy is that of its atoms as they stand, with the guest taken away, over the untouched film. Its lasting change compares the last site with the first, each emptied and relaxed. Two of the film's atoms count as bonded up to 0.33 Å over their covalent radii's sum, unless both are Si, Ge, B or P and they share two or more N, O or C neighbours. A bond is listed as broken or made only if their distance also changes by over 0.5 Å, and a metal's contacts with metals, Si or Ge aren't listed.", "this_charge's_mean_energy_over_the_stablest_at_mid-gap_eV": {"r²SCAN": 0.0, "HSE06": 0.0}, "mean_barrier_eV": {"r²SCAN": 2.32, "r²SCAN+rVV10": 2.32, "PBEsol": 1.95, "HSE06": 2.25, "DD-PBE0": 2.27}, "methods_spread_percent_of_r²SCAN's": 16, "methods_agree_on_the_cells'_order": true, "rates": {"about": "log₁₀ of the rate a second of such a move, from each method's mean barrier, with an assumed prefactor of 10¹³ a second, no field, and the film and the charge unchanged. An error of 0.2 eV is 1.5 powers of ten at 400 °C.", "100 °C": {"r²SCAN": -18.3, "r²SCAN+rVV10": -18.3, "PBEsol": -13.3, "HSE06": -17.4, "DD-PBE0": -17.7, "r²SCAN's_slowest_and_fastest_cells": [-20.0, -16.7]}, "400 °C": {"r²SCAN": -4.4, "r²SCAN+rVV10": -4.4, "PBEsol": -1.6, "HSE06": -3.8, "DD-PBE0": -4.0, "r²SCAN's_slowest_and_fastest_cells": [-5.3, -3.4]}}, "by_cell": {"cell 1": {"search": "3 paths that a learned potential proposed, 201 pulls and 12 bands met 101 sites and 32 converged saddles, in 8,267 force calls, of which the last 3,912 gained little or nothing.", "barrier_eV": {"r²SCAN": 2.2, "r²SCAN+rVV10": 2.23, "PBEsol": 1.81, "HSE06": 2.07, "DD-PBE0": 2.1, "RPA on r²SCAN's orbitals, at Γ only, with a screening cutoff of 400 eV": 2.24}, "r²SCAN": {"lowest_site": {"film's_bonds_changed": {"broken": {"Zr–O": 5}, "made": {"Zr–O": 4}}, "neighbours_Å": "O 2.29, O 2.36, O 2.48, O 2.50, O 2.55, Al 2.65, O 2.70", "guest's_Bader_charge_e": 0.61, "cell's_moment_μB": 0, "highest_filled_level": {"over_the_film's_valence_edge_eV": 0.08, "share_on_the_guest": 0.41}, "film's_strain_energy_eV": 1.45, "atoms_within_3.6_Å_of_the_guest_xyz": "O -0.84 2.12 0.29; O 0.18 -1.86 -1.44; O -2.45 -0.38 0.10; O 1.32 0.82 1.96; O 1.30 -1.85 1.19; Al 2.31 -0.46 1.23; O 2.64 -0.26 -0.51; O 1.08 1.94 -1.98; Zr -0.90 2.28 -1.73; Al -0.60 -0.91 -2.83; O -1.68 0.79 2.48; Zr -2.07 -1.20 1.98; Al 2.12 -1.58 -1.85; O -1.49 0.69 -2.85; O 1.28 -0.45 -3.09; O -1.16 -2.90 1.33; Zr -2.86 1.64 0.89; O -0.36 -1.27 3.33"}, "highest_top": {"distance_from_the_lowest_site_Å": 7.3, "film's_bonds_changed_since_then": {"broken": {"Al–O": 4, "Zr–O": 5}, "made": {"Al–O": 4, "Zr–O": 6}}, "neighbours_Å": "O 1.98, O 2.02, O 2.56, O 2.58, Zr 2.70", "guest's_Bader_charge_e": 0.5, "cell's_moment_μB": 0, "lowest_empty_level": {"over_the_film's_valence_edge_eV": 3.37, "share_on_the_guest": 0.21}, "film's_strain_energy_eV": 2.5, "atoms_within_3.6_Å_of_the_guest_xyz": "O -1.19 1.34 -0.84; O 0.75 -1.84 0.37; O 2.50 0.05 0.53; O 0.73 -0.82 -2.33; Zr 1.42 -0.45 2.25; O -2.48 0.00 1.30; Al 1.51 -2.02 -1.27; Al -2.14 1.69 0.80; Zr -1.32 0.03 -2.53; O -2.72 -0.96 -1.39; O -0.94 3.00 0.86; Zr 0.14 3.14 -0.96; O 2.04 2.19 -1.47; O 0.29 0.93 3.27; Zr 2.83 2.00 0.35; O 0.20 -2.11 2.81; Zr -0.46 -3.35 1.00"}, "hops": [{"top_eV": 1.9, "neighbours_at_the_top_Å": "O 2.12, O 2.14, O 2.21, O 2.29, Al 2.53", "next_site_eV": 0.31, "neighbours_there_Å": "O 2.11, O 2.18, O 2.49, Al 2.60, O 2.62, O 2.63", "guest_moves_Å": 5.4, "film's_largest_move_Å": 1.7, "lesser_sites_passed": 4}, {"top_eV": 2.02, "neighbours_at_the_top_Å": "O 2.16, O 2.19, O 2.21, O 2.50, O 2.50, Zr 2.52, O 2.71", "next_site_eV": 1.38, "neighbours_there_Å": "O 2.13, O 2.14, O 2.25, O 2.33, O 2.49, Zr 2.81", "guest_moves_Å": 4.0, "film's_largest_move_Å": 0.7, "lesser_sites_passed": 1}, {"top_eV": 1.96, "top_is": "the highest point of a pull or a band, as no saddle converged", "neighbours_at_the_top_Å": "O 2.05, O 2.15, O 2.29, O 2.38, O 2.54, O 2.70, Zr 2.77", "next_site_eV": 1.45, "neighbours_there_Å": "O 2.02, O 2.12, O 2.31, O 2.52, O 2.52, Zr 2.85", "guest_moves_Å": 0.6, "film's_largest_move_Å": 1.0, "lesser_sites_passed": 1}, {"top_eV": 2.2, "neighbours_at_the_top_Å": "O 1.98, O 2.02, O 2.56, O 2.58, Zr 2.70", "next_site_eV": 1.5, "neighbours_there_Å": "O 2.04, O 2.18, O 2.26, O 2.36", "guest_moves_Å": 2.4, "film's_largest_move_Å": 0.8, "lesser_sites_passed": 1}, {"top_eV": 1.74, "neighbours_at_the_top_Å": "O 2.05, O 2.22, O 2.29, O 2.32", "next_site_eV": 1.08, "neighbours_there_Å": "O 2.07, O 2.22, O 2.29, O 2.49, O 2.62, Zr 2.72, Zr 2.83", "guest_moves_Å": 0.3, "film's_largest_move_Å": 0.9, "lesser_sites_passed": 2}, {"top_eV": 1.72, "neighbours_at_the_top_Å": "O 2.15, O 2.30, O 2.32, O 2.33, O 2.38, Zr 2.60, O 2.67", "next_site_eV": 0.17, "neighbours_there_Å": "O 2.23, O 2.40, O 2.42, O 2.42, O 2.56, Al 2.67, Zr 2.91", "guest_moves_Å": 4.9, "film's_largest_move_Å": 0.9, "lesser_sites_passed": 1}], "film's_bonds_changed_at_the_end": {"broken": {"Al–O": 1, "Zr–O": 4}, "made": {"Zr–O": 4}}, "lasting_change_in_the_film_eV": -0.99}}, "cell 2": {"search": "9 paths that a learned potential proposed, 1099 pulls and 42 bands met 181 sites and 79 converged saddles, in 29,716 force calls, of which the last 7,516 gained little or nothing. It had gone on from a lower site that was found after it first ended.", "barrier_eV": {"r²SCAN": 2.45, "r²SCAN+rVV10": 2.42, "PBEsol": 2.08, "HSE06": 2.44, "DD-PBE0": 2.45}, "r²SCAN": {"lowest_site": {"film's_bonds_changed": {"broken": {"Al–O": 10, "Zr–O": 9}, "made": {"Al–O": 8, "Zr–O": 12}}, "neighbours_Å": "O 2.30, O 2.41, O 2.52, O 2.54, O 2.64, O 2.65", "guest's_Bader_charge_e": 0.65, "cell's_moment_μB": 0, "highest_filled_level": {"over_the_film's_valence_edge_eV": 0.27, "share_on_the_guest": 0.41}, "film's_strain_energy_eV": 0.7, "atoms_within_3.6_Å_of_the_guest_xyz": "O -0.22 1.77 1.45; O 1.04 -0.55 -2.10; O -1.81 -0.21 1.74; O -1.40 -1.61 -1.38; O 1.05 2.19 -1.03; O 0.93 -2.47 0.21; O -2.43 0.92 -1.00; Al 1.20 1.38 2.38; Zr -1.97 2.16 0.71; Al -0.35 -2.86 -0.91; Zr 2.45 -1.72 -1.10; O 2.52 1.48 1.27; Al -2.89 -0.76 -1.23; O 2.97 -1.22 0.81; Al -0.82 -0.59 3.21; O 1.00 -0.16 3.22; Zr 1.84 1.26 -2.76; O -0.09 -2.28 2.78"}, "highest_top": {"distance_from_the_lowest_site_Å": 10.0, "film's_bonds_changed_since_then": {"broken": {"Al–O": 12, "Zr–O": 13}, "made": {"Al–O": 11, "Zr–O": 14}}, "neighbours_Å": "O 2.24, O 2.25, O 2.35, O 2.39, O 2.40, Al 2.51, O 2.51, Zr 2.57, O 2.63", "guest's_Bader_charge_e": 0.62, "cell's_moment_μB": 0, "highest_filled_level": {"over_the_film's_valence_edge_eV": 0.74, "share_on_the_guest": 0.42}, "film's_strain_energy_eV": 1.85, "atoms_within_3.6_Å_of_the_guest_xyz": "O -0.24 0.15 2.22; O -0.08 0.81 -2.09; O 1.36 1.86 0.44; O 2.07 -0.75 0.91; O -2.38 0.31 -0.12; Al 1.42 0.90 1.86; O 0.91 -1.61 -1.70; Zr -1.58 -0.75 -1.88; O -1.31 -2.24 -0.36; Al 2.40 -1.21 -0.78; Al -0.06 2.53 -1.67; Zr -2.42 0.64 2.03; O -1.29 2.96 -0.46; Al 0.03 -3.15 -1.25; O 2.80 0.06 -1.97; O -0.37 -2.63 2.34"}, "hops": [{"top_eV": 2.15, "neighbours_at_the_top_Å": "O 2.29, O 2.32, O 2.37, O 2.39, Al 2.58, O 2.59, Al 3.02", "next_site_eV": 1.1, "neighbours_there_Å": "O 2.18, O 2.22, O 2.37, O 2.53, O 2.56, Zr 2.82", "guest_moves_Å": 4.8, "film's_largest_move_Å": 1.4, "lesser_sites_passed": 6}, {"top_eV": 1.87, "neighbours_at_the_top_Å": "O 2.12, O 2.25, O 2.39, O 2.48, O 2.63, Al 2.66, Zr 2.80", "next_site_eV": 0.41, "neighbours_there_Å": "O 2.11, O 2.31, O 2.42, O 2.52, O 2.65, Al 2.66, Zr 2.85", "guest_moves_Å": 1.9, "film's_largest_move_Å": 1.4, "lesser_sites_passed": 2}, {"top_eV": 2.2, "neighbours_at_the_top_Å": "O 2.07, O 2.12, O 2.44, Al 2.48, O 2.65, Zr 2.67, Al 2.77", "next_site_eV": 1.81, "neighbours_there_Å": "O 2.19, O 2.24, O 2.32, O 2.39, O 2.51, Al 2.55, Al 2.57, O 2.61", "guest_moves_Å": 4.5, "film's_largest_move_Å": 0.7, "lesser_sites_passed": 1}, {"top_eV": 2.22, "neighbours_at_the_top_Å": "O 2.12, O 2.12, O 2.19, Al 2.52, O 2.57, Al 2.72", "next_site_eV": 1.77, "neighbours_there_Å": "O 2.09, O 2.15, O 2.21, Al 2.68", "guest_moves_Å": 1.6, "film's_largest_move_Å": 1.2, "lesser_sites_passed": 1}, {"top_eV": 2.26, "neighbours_at_the_top_Å": "O 2.10, O 2.14, O 2.22, O 2.52, O 2.69", "next_site_eV": 1.44, "neighbours_there_Å": "O 2.21, O 2.25, O 2.31, O 2.40, O 2.69", "guest_moves_Å": 4.9, "film's_largest_move_Å": 2.1, "lesser_sites_passed": 4}, {"top_eV": 2.45, "neighbours_at_the_top_Å": "O 2.24, O 2.25, O 2.35, O 2.39, O 2.40, Al 2.51, O 2.51, Zr 2.57, O 2.63", "next_site_eV": 2.14, "neighbours_there_Å": "O 2.17, O 2.17, O 2.26, O 2.37, O 2.51, O 2.68, Zr 2.76", "guest_moves_Å": 3.8, "film's_largest_move_Å": 0.4, "lesser_sites_passed": 2}], "film's_bonds_changed_at_the_end": {"broken": {"Al–O": 11, "Zr–O": 14}, "made": {"Al–O": 12, "Zr–O": 12}}, "lasting_change_in_the_film_eV": 0.08}}}, "run_times": ["further relaxations at one charge, in r²SCAN at the searches' cutoff, in our DFT code, 2 runs (111 atoms): 62 to 72 s each on one H100.", "a stretch of the search for hops, in r²SCAN at the searches' cutoff, in our DFT code, 7 runs (111 atoms): 304 to 1,581 s each on one H100.", "searches for saddles and their ends with a learned potential, and not DFT, 6 runs (111 atoms): 423 to 618 s each on one shared H100.", "saddles from proposed paths, in r²SCAN at the searches' cutoff, in our DFT code, 3 runs (111 atoms): 60 to 89 s each on one H100.", "bands that could complete a lower chain, in r²SCAN at the searches' cutoff, in our DFT code, 2 runs (111 atoms): 39 to 40 s each on one H100.", "single points in r²SCAN, with the search for lower states, in our DFT code, 9 runs (110 to 111 atoms): 161 to 551 s each on 8 vCPUs (AMD EPYC 9755).", "single points in r²SCAN, then r²SCAN+rVV10, then PBEsol, with the search for lower states, in our DFT code, 6 runs (111 atoms): 129 to 152 s each on 8 vCPUs (AMD EPYC 9755).", "single points in HSE06, then DD-PBE0, with the search for lower states, in our DFT code, 6 runs (111 atoms): 16 to 26 s each on one H100.", "relaxations of the film with the guest taken out, in r²SCAN at the searches' cutoff, in our DFT code, 3 runs (110 atoms): 184 to 306 s each on 4 vCPUs (AMD EPYC 9755).", "single point with r²SCAN, then the RPA, in our DFT code, 3 runs (111 atoms): 34 to 35 s each on one H100."]}